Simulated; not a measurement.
{"formula": "Ca2B6O11", "space_group": "P2_1/c", "property": "elastic stiffness", "method": {"name": "r²SCAN, from the stresses under strains of about 1% with the atoms relaxed, at 0 K", "program": "dft", "known_error": "In our tests of r²SCAN on semiconductors and insulators without moments, the bulk modulus was typically 6% from the measured one (167 crystals), and the shear modulus 4%, mostly too high (57)."}, "notes": ["The constants are the independent ones, in Voigt's notation, with x along a and y in the plane of a and b.", "The first three moduli are a polycrystal's, as Hill's means of Reuss's and Voigt's bounds, and they give the sound speeds and the Debye temperature. The hydrostatic bulk modulus is a single crystal's, in the limit of zero pressure. The minimum conductivity is Cahill's estimate of what vibrations alone would carry in the same solid fully disordered, at high temperature, and isn't the crystal's.", "An elastically stable crystal can still have unstable vibrations.", "The remaining notes are on the crystal's structure and ground state.", "The gap in r²SCAN is typically 20 to 30% too narrow, by our tests."], "values": {"bulk_modulus_GPa": 98.7, "shear_modulus_GPa": 63.8, "young_modulus_GPa": 157, "poisson_ratio": 0.23, "elastically_stable": true, "elastic_constants_GPa": {"C11": 214, "C12": 52.5, "C13": 74.3, "C22": 230, "C23": 41.0, "C33": 179, "C44": 61.1, "C55": 51.4, "C66": 78.8, "C15": 44.6, "C25": 15.4, "C35": 23.6, "C46": 22.6}, "density_g_per_cm3": 2.89, "hydrostatic_bulk_modulus_GPa": 90.8, "bulk_modulus_bounds_GPa": [90.8, 107], "shear_modulus_bounds_GPa": [58.9, 68.6], "universal_anisotropy_index": 1.0, "bulk_over_shear_modulus": 1.55, "young_moduli_along_x_y_z_GPa": [155, 213, 150], "linear_compressibilities_along_x_y_z_per_TPa": [3.73, 3.18, 4.1], "longitudinal_sound_speed_km_per_s": 7.98, "transverse_sound_speed_km_per_s": 4.7, "mean_sound_speed_km_per_s": 5.21, "debye_temperature_K": 727, "minimum_lattice_thermal_conductivity_W_per_m_K": 2.1}, "structure": {"cell": {"a": 8.568, "b": 10.724, "c": 8.631, "beta": 111.31}, "sites": [["Ca", "4e", 0.0251, 0.0085, 0.2814], ["Ca", "4e", 0.4157, 0.1615, 0.6406], ["B", "4e", 0.0092, 0.2495, 0.9881], ["B", "4e", 0.196, 0.237, 0.3073], ["B", "4e", 0.24, 0.6157, 0.6212], ["B", "4e", 0.2852, 0.6554, 0.1006], ["B", "4e", 0.287, 0.0635, 0.9599], ["B", "4e", 0.4163, 0.08, 0.267], ["O", "4e", 0.0709, 0.1988, 0.1543], ["O", "4e", 0.0803, 0.6527, 0.6261], ["O", "4e", 0.1142, 0.6351, 0.0287], ["O", "4e", 0.1437, 0.195, 0.4448], ["O", "4e", 0.2199, 0.5506, 0.463], ["O", "4e", 0.2239, 0.1241, 0.8075], ["O", "4e", 0.326, 0.5352, 0.7647], ["O", "4e", 0.3458, 0.7264, 0.6376], ["O", "4e", 0.362, 0.1803, 0.3462], ["O", "4e", 0.3983, 0.5582, 0.1378], ["O", "4e", 0.3997, 0.1189, 0.0959]], "relaxed_in": "r²SCAN", "starting_structure": "a calculated one from the Materials Project"}, "ground_state": {"method": "r²SCAN", "program": "dft", "energy_above_hull_meV_per_atom": 0, "magnetic_order": "none"}, "run_times": {"this_property": ["r²SCAN relaxation in a fixed cell for the elastic constants, 5 runs (76 atoms, 36 k-points): from 33 s (5 steps) to 2.9 min (6 steps) on 16 vCPUs, summing to 5.7 min.", "r²SCAN relaxation in a fixed cell for the elastic constants, 4 runs (76 atoms, 36 k-points): from 5 s (4 steps) to 6 s (6 steps) on one H100 GPU, summing to 21 s.", "Together these used 91 vCPU-minutes and 21 s of an H100."]}}